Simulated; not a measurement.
{"formula": "W10O29", "space_group": "P2/m", "property": "surface energy and work function", "of": {"face": "(0 0 1)", "termination": "O, with O at 1.49 Å, WO at 1.67 Å, O at 2.74 Å, O at 3.44 Å, W at 3.59 Å, O at 3.74 Å and O at 4.59 Å beneath it as cut"}, "method": {"name": "r²SCAN on a slab", "program": "dft", "known_error": "In our r²SCAN tests, work functions were 0.2 eV too low on average and up to 0.7 (37 faces of 16 crystals), and five elements' mean surface energies within 21% of measurement; compounds' are untested."}, "notes": ["The surface stress is rough: in our test on one face of a metal, it went from 0.8 to 1.9 N/m with the mesh and the thickness.", "The cut isn't flat, but goes round some atoms.", "The cut breaks 8.8 W–O (1.94 to 2.13 Å) bonds per nm², for the two new faces together.", "The slab's atoms weren't shaken in DFT, so any distortion that orders the orbitals at the face may have been missed. In our tests with a U on six faces whose ions have a choice of orbitals, shaking lowered two surface energies, by 12 and 23%.", "The slab is bare and stoichiometric. A learned potential (PET-OMat) chose its cut and starting positions, from which r²SCAN relaxed it, with its middle held. A reconstruction may have been missed, and no other thickness was tried.", "The values leave out spin–orbit coupling."], "caution": "Some of these results are doubtful; see the notes after them.", "values": {"surface_energy_J_per_m2": 1.1, "work_function_eV": 7.0, "tensile_surface_stress_averaged_over_directions_N_per_m": 0.7, "outer_atoms_move_out_from_slab_middle_A": {"O": -0.03}}, "structure": {"cell": {"a": 12.075, "b": 3.776, "c": 23.702, "beta": 94.38}, "sites": [["W", "2m", 0.0167, 0, 0.824], ["W", "2m", 0.1133, 0, 0.329], ["W", "2m", 0.1441, 0, 0.9739], ["W", "2m", 0.1767, 0, 0.6195], ["W", "2m", 0.2345, 0, 0.4856], ["W", "2m", 0.2728, 0, 0.1232], ["W", "2m", 0.308, 0, 0.7735], ["W", "2m", 0.3999, 0, 0.2755], ["W", "2m", 0.4351, 0, 0.9254], ["W", "2m", 0.4748, 0, 0.5683], ["O", "1a", 0, 0, 0], ["O", "1d", 0.5, 0, 0], ["O", "2m", 0.0359, 0, 0.6385], ["O", "2m", 0.0506, 0, 0.2591], ["O", "2m", 0.0827, 0, 0.8956], ["O", "2m", 0.1248, 0, 0.5321], ["O", "2m", 0.1254, 0, 0.1538], ["O", "2m", 0.1626, 0, 0.7909], ["O", "2m", 0.1706, 0, 0.4164], ["O", "2m", 0.2089, 0, 0.0507], ["O", "2m", 0.251, 0, 0.6869], ["O", "2m", 0.2582, 0, 0.3122], ["O", "2m", 0.2915, 0, 0.9486], ["O", "2m", 0.3209, 0, 0.5745], ["O", "2m", 0.3341, 0, 0.2061], ["O", "2m", 0.37, 0, 0.8449], ["O", "2m", 0.4013, 0, 0.4792], ["O", "2m", 0.4171, 0, 0.1029], ["O", "2m", 0.4558, 0, 0.7428], ["O", "2m", 0.4664, 0, 0.3621], ["O", "2n", 0.0193, 0.5, 0.818], ["O", "2n", 0.1127, 0.5, 0.3382], ["O", "2n", 0.1449, 0.5, 0.9733], ["O", "2n", 0.1805, 0.5, 0.6107], ["O", "2n", 0.2534, 0.5, 0.4886], ["O", "2n", 0.2703, 0.5, 0.1282], ["O", "2n", 0.3089, 0.5, 0.7661], ["O", "2n", 0.4009, 0.5, 0.2844], ["O", "2n", 0.4374, 0.5, 0.9226], ["O", "2n", 0.4737, 0.5, 0.562]], "relaxed_in": "r²SCAN", "starting_structure": "a measured one from the Crystallography Open Database", "slab": {"atoms": 78, "thickness_A": 23.6, "surface_cell": {"a": 3.78, "b": 12.07, "gamma": 90.0}}}, "ground_state": {"method": "r²SCAN", "program": "dft", "energy_above_hull_meV_per_atom": 4, "magnetic_order": "none"}, "notes_on_the_results": {"notes": ["In r²SCAN+U (U = 3 eV on W) the crystal is a metal. Here it's relaxed and cut without the U, which our slabs keep only for closed shells, or for magnets with a clear gap. The slab's d or f electrons may still have settled in other orbitals than the crystal's, which isn't checked directly.", "Another cut of this face gives 1.4 J/m².", "The remaining notes are on the crystal's structure and ground state.", "The ground state's Fermi level lies about 0.6 eV above a gap of about 1.2 eV, with 4 electrons between them for every 78 atoms."]}, "run_times": {"this_property": ["The learned potential PET-OMat, first guess at the structure, which DFT may not use (78 atoms): 28 s on 4 vCPUs (AMD EPYC).", "The learned potential PET-OMat, screening and relaxations of candidate slabs, 4 runs: from 3.3 min (at most 112 atoms, 1 face) to 16 min (at most 200 atoms, 7 faces) on 16 vCPUs, summing to 31 min.", "r²SCAN relaxation in a fixed cell, 6 runs (78 atoms, cell with vacuum): from 2.5 min (30 k-points, 11 steps) to 12 min (20 k-points, 9 steps) on 16 vCPUs, summing to 33 min.", "r²SCAN single point, 9 runs (78 atoms): from 81 s (45 k-points, cell with vacuum) to 6.5 min (270 k-points) on 16 vCPUs, summing to 29 min.", "Together these used 25 vCPU-hours.", "These runs were for 6 cuts of its faces together."]}}